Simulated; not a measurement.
{"series": "Permittivity and gap: a (110) superlattice of perovskite CaTiO₃ and another oxide, with 1 and 1 planes of cations in turn, stress-free", "what_changes": "that oxide", "about": "These values are gathered from the members' own records, and the series may have further members that aren't given here. A pair of members is compared in the methods that have both. The methods disagree on it if two put it in opposite orders, each by more than any stated margin, and it's otherwise too close to tell if one is within that margin. Signs are counted likewise. A percentage is null where the mean size is within the margin. Agreement between methods doesn't show that they're right.", "quantities": [{"quantity": "1000 over the static permittivity normal to the layers", "methods_and_checks": ["DFT in VASP at 0 K, in small ordered cells, from structures that the learned potential PET-MAD proposed. Each functional has its own relaxations. A ferroelectric cell's permittivity is that of one frozen domain. So a dopant or strain that makes it more polar can lower it here, and yet raise it at room temperature, by bringing the Curie point nearer. No such permittivity has a check against measurements. Of the checks against measurements that bear on such cells, r²SCAN+rVV10 passed 2 and missed 2, as the members' records say. None was of a superlattice. Undoped CaTiO₃'s permittivity in r²SCAN+rVV10 is about 290 to 590 along its axes, against a measured 170 at room temperature (quoted by Železný and others)."], "members": [{"member": "CaHfO₃", "r²SCAN+rVV10": 30.0, "PBEsol": 28.5, "LDA": 30.5}, {"member": "CaZrO₃", "r²SCAN+rVV10": 27.2, "PBEsol": 25.8, "LDA": 28.6}], "agreement": {"margin": 0.4, "all methods": {"on_each_member's_sign": {"agree": 2, "disagree": 0}, "on_each_pair's_order": {"agree": 1, "disagree": 0}}, "PBEsol against r²SCAN+rVV10": {"on_each_member's_sign": {"agree": 2, "disagree": 0}, "on_each_pair's_order": {"agree": 1, "disagree": 0}, "mean_difference": -1.45, "mean_absolute_difference_as_percent_of_the_mean_size": 5.1, "mean_absolute_difference_in_changes_between_members_as_percent_of_their_mean_size": 3.6}, "LDA against r²SCAN+rVV10": {"on_each_member's_sign": {"agree": 2, "disagree": 0}, "on_each_pair's_order": {"agree": 1, "disagree": 0}, "mean_difference": 0.95, "mean_absolute_difference_as_percent_of_the_mean_size": 3.3, "mean_absolute_difference_in_changes_between_members_as_percent_of_their_mean_size": 32.1}}}, {"quantity": "1000 over the mean static permittivity", "methods_and_checks": ["DFT in VASP at 0 K, in small ordered cells, from structures that the learned potential PET-MAD proposed. Each functional has its own relaxations. A ferroelectric cell's permittivity is that of one frozen domain. So a dopant or strain that makes it more polar can lower it here, and yet raise it at room temperature, by bringing the Curie point nearer. No such permittivity has a check against measurements. Of the checks against measurements that bear on such cells, r²SCAN+rVV10 passed 2 and missed 2, as the members' records say. None was of a superlattice. Undoped CaTiO₃'s permittivity in r²SCAN+rVV10 is about 290 to 590 along its axes, against a measured 170 at room temperature (quoted by Železný and others)."], "members": [{"member": "CaHfO₃", "r²SCAN+rVV10": 31.9, "PBEsol": 30.5, "LDA": 32.1}, {"member": "CaZrO₃", "r²SCAN+rVV10": 29.3, "PBEsol": 27.8, "LDA": 30.5}], "agreement": {"margin": 0.5, "all methods": {"on_each_member's_sign": {"agree": 2, "disagree": 0}, "on_each_pair's_order": {"agree": 1, "disagree": 0}}, "PBEsol against r²SCAN+rVV10": {"on_each_member's_sign": {"agree": 2, "disagree": 0}, "on_each_pair's_order": {"agree": 1, "disagree": 0}, "mean_difference": -1.45, "mean_absolute_difference_as_percent_of_the_mean_size": 4.7, "mean_absolute_difference_in_changes_between_members_as_percent_of_their_mean_size": 3.8}, "LDA against r²SCAN+rVV10": {"on_each_member's_sign": {"agree": 2, "disagree": 0}, "on_each_pair's_order": {"agree": 1, "disagree": 0}, "mean_difference": 0.7, "mean_absolute_difference_as_percent_of_the_mean_size": 2.3, "mean_absolute_difference_in_changes_between_members_as_percent_of_their_mean_size": 38.5}}}, {"quantity": "the permittivity between fields of ±1 MV/cm normal to the layers", "methods_and_checks": ["DFT in VASP at 0 K, in small ordered cells, from structures that the learned potential PET-MAD proposed. Each functional has its own relaxations. Of the checks against measurements that bear on such cells, r²SCAN+rVV10 passed none and missed 1, as the members' records say. None was of a superlattice."], "members": [{"member": "CaHfO₃", "r²SCAN+rVV10": 33.2, "PBEsol": 35.1, "LDA": 32.7}, {"member": "CaZrO₃", "r²SCAN+rVV10": 36.7, "PBEsol": 38.7, "LDA": 35.0}], "agreement": {"margin": 1.1, "all methods": {"on_each_member's_sign": {"agree": 2, "disagree": 0}, "on_each_pair's_order": {"agree": 1, "disagree": 0}}, "PBEsol against r²SCAN+rVV10": {"on_each_member's_sign": {"agree": 2, "disagree": 0}, "on_each_pair's_order": {"agree": 1, "disagree": 0}, "mean_difference": 1.95, "mean_absolute_difference_as_percent_of_the_mean_size": 5.6, "mean_absolute_difference_in_changes_between_members_as_percent_of_their_mean_size": 2.9}, "LDA against r²SCAN+rVV10": {"on_each_member's_sign": {"agree": 2, "disagree": 0}, "on_each_pair's_order": {"agree": 1, "disagree": 0}, "mean_difference": -1.1, "mean_absolute_difference_as_percent_of_the_mean_size": 3.1, "mean_absolute_difference_in_changes_between_members_as_percent_of_their_mean_size": 34.3}}}, {"quantity": "the gap, in eV", "methods_and_checks": ["DFT in VASP at 0 K, in small ordered cells, from structures that the learned potential PET-MAD proposed. Each functional has its own relaxations, but for the hybrids and any G₀W₀, which are on the r²SCAN+rVV10 structures. Of the checks against measurements that bear on such cells, HSE06 passed 1 and missed none, as the members' records say. None was of a superlattice."], "members": [{"member": "CaHfO₃", "r²SCAN+rVV10": 3.8, "PBEsol": 3.36, "LDA": 3.33, "HSE06": 5.05, "dielectric-dependent hybrid": 5.32}, {"member": "CaZrO₃", "r²SCAN+rVV10": 3.75, "PBEsol": 3.31, "LDA": 3.29, "HSE06": 4.99, "dielectric-dependent hybrid": 5.23}], "agreement": {"margin": 0.02, "all methods": {"on_each_member's_sign": {"agree": 2, "disagree": 0}, "on_each_pair's_order": {"agree": 1, "disagree": 0}}, "PBEsol against r²SCAN+rVV10": {"on_each_member's_sign": {"agree": 2, "disagree": 0}, "on_each_pair's_order": {"agree": 1, "disagree": 0}, "mean_difference": -0.44, "mean_absolute_difference_as_percent_of_the_mean_size": 11.7, "mean_absolute_difference_in_changes_between_members_as_percent_of_their_mean_size": 0.0}, "LDA against r²SCAN+rVV10": {"on_each_member's_sign": {"agree": 2, "disagree": 0}, "on_each_pair's_order": {"agree": 1, "disagree": 0}, "mean_difference": -0.465, "mean_absolute_difference_as_percent_of_the_mean_size": 12.3, "mean_absolute_difference_in_changes_between_members_as_percent_of_their_mean_size": 20.0}, "HSE06 against r²SCAN+rVV10": {"on_each_member's_sign": {"agree": 2, "disagree": 0}, "on_each_pair's_order": {"agree": 1, "disagree": 0}, "mean_difference": 1.25, "mean_absolute_difference_as_percent_of_the_mean_size": 33.0, "mean_absolute_difference_in_changes_between_members_as_percent_of_their_mean_size": 20.0}, "dielectric-dependent hybrid against r²SCAN+rVV10": {"on_each_member's_sign": {"agree": 2, "disagree": 0}, "on_each_pair's_order": {"agree": 1, "disagree": 0}, "mean_difference": 1.5, "mean_absolute_difference_as_percent_of_the_mean_size": 39.7, "mean_absolute_difference_in_changes_between_members_as_percent_of_their_mean_size": 80.0}}}]}